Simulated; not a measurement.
{"material": "amorphous SiO₂/largely crystalline HfO₂ with an oxide layer of 75% Be and 25% Sr", "family": "dipole layers between amorphous silica and largely crystalline hafnia", "design": {"dopant": "Be", "codopant": "Sr", "share": 25}, "added_cations_1e14_per_cm2": {"Be": 5.44, "Sr": 1.81}, "method": "Learned potentials made this structure. NEP89 quenched the two films, and PET-MAD relaxed them, and then, with every mass set to 25 u, melted the middle of the stack at 5000 K, held it at 3200 K for 4.5 ps, cooled it to 1400 K in 9 ps and then to 100 K, and relaxed it. r²SCAN at 500 eV (PAW, Γ point, dipole correction) then relaxed it for up to 12 steps, towards 0.12 eV/Å. Atoms tagged 0 stayed where the potentials put them, and those tagged 2 moved as one body. The undoped stacks' and crystalline oxides' values were calculated beforehand in the DFT code, with the same PAW files. A threshold shift is the vacuum step of a blank, which is the same stack with a layer of HfO₂, less this stack's.", "check_against_measurements": "This method missed its check: for six elements, differences between mean shifts were 0.32 V off, where 0.25 was allowed and predicting no change gives 0.44. That supports a large change's direction, and not its size. The other quantities are unchecked. No measured shift was compared for Be. Measured with Sr alone, in other stacks: the most negative of five caps of unknown dose (Kirsch et al., Applied Physics Letters, 2008), whose shifts were 0.25 to 0.6 V in size (Sivasubramani et al., VLSI Symposium 2007).", "limits": "There is no silicon channel, gate metal or fixed charge, and the layer was put at the interface by hand. The potentials have no explicit long-range electrostatics. PET-MAD's energies favour large dipoles more than r²SCAN's do, so it probably exaggerates differences between layers. The slab's free faces can set its gap. The melt's height is fixed by an assumed volume for each oxide, which the added thickness mostly repeats.", "note": "This is one small glass. Its step scatters from glass to glass by 0.6 to 1.2 V, depending on the layer, so only the mean of many is a prediction. A state's shares are as the DFT code divides it among the atoms, and another division would give other shares.", "zero_of_the_shifts": "The blank only adds HfO₂ to HfO₂, which should shift nothing, yet its vacuum step lies 0.26 ± 0.05 V from that of the stack with no layer, for an unknown cause. So the zero of these shifts is unsure by about that much, and those from the blank were mostly more negative than the measured ones.", "threshold_shift_of_all_cells_V": {"mean": -0.321, "standard_error": 0.072, "cells": 128, "mean_from_the_stack_with_no_layer": -0.056}, "r2SCAN": {"vacuum_step_hafnia_less_silica_eV": -2.035, "slab_gap_eV": 3.84, "highest_filled_state_shares": {"Si": 0.01, "O": 0.92, "Hf": 0.01, "Be": 0.05, "Sr": 0.01}, "lowest_empty_state_shares": {"Si": 0.0, "O": 0.39, "Hf": 0.61, "Be": 0.0, "Sr": 0.0}, "threshold_shift_V": 0.194, "largest_force_left_eV_per_angstrom": 0.05, "dopants": {"Be": {"effective_coordination_number": 3.08, "oxygen_bond_angstrom": 1.577, "share_of_its_oxygens_on_Si": 0.53, "share_of_its_oxygens_on_Hf": 0.6}, "Sr": {"effective_coordination_number": 5.95, "oxygen_bond_angstrom": 2.56, "share_of_its_oxygens_on_Si": 0.33, "share_of_its_oxygens_on_Hf": 0.67}}, "Si_O_Si_bridges": 43, "oxygens_on_one_Si": 10, "O_O_bonds": 0}, "structure_from_the_learned_potentials": {"cell_angstrom": [10.5, 10.5, 28.0], "elements": "Si O O O O Si Si O O O Si O Si O O Si Si O Si Si O O O O O O O Si O O Si O O O O O O O Si O Si Si O O Si O Si O O O O Si O O O O Si O O O Si O O Si O O Si O O Si Si Si O O O O Hf O O Hf Hf O O O O O Hf O O O O O Hf O O O Hf O O O O O O Hf O O Hf Hf Hf O O O O O Hf O O Hf Hf Hf O O Hf O O Hf O O O O Hf Hf O O Hf O Hf O Hf Hf O Hf Hf O Be O O Sr O O Be Be O Be O Be Be Sr O O", "tags": "1111101001001000110101010100110100111100100110101001001000011110010110111121112112111211121211222122111121221212211111122222212121221122221222221111111111111111", "positions_angstrom": [[5.854, 3.487, 11.659], [0.514, 9.839, 14.945], [2.022, 8.229, 11.128], [4.383, 3.771, 15.45], [6.18, 3.92, 13.195], [1.683, 9.349, 5.884], [9.188, 6.813, 9.584], [3.358, 4.165, 8.48], [4.925, 0.256, 5.642], [8.26, 7.936, 10.271], [9.61, 0.079, 6.069], [5.833, 0.377, 8.109], [3.542, 1.617, 11.323], [0.012, 7.313, 8.761], [5.95, 8.423, 5.313], [5.747, 9.278, 8.379], [8.352, 2.461, 10.007], [2.345, 2.418, 12.055], [7.364, 8.308, 6.157], [5.898, 7.975, 15.202], [2.105, 6.207, 7.728], [6.76, 1.051, 13.345], [8.967, 1.576, 5.891], [0.436, 4.13, 12.376], [4.511, 8.769, 7.433], [5.718, 8.969, 9.922], [7.072, 8.589, 7.74], [4.584, 9.181, 5.839], [8.997, 10.481, 13.339], [3.267, 0.039, 11.522], [1.116, 0.447, 8.19], [4.911, 4.606, 11.021], [8.209, 4.13, 6.581], [3.106, 8.949, 5.161], [1.831, 7.644, 13.804], [3.564, 6.452, 12.346], [8.288, 1.098, 10.95], [5.943, 6.543, 14.431], [8.014, 2.541, 6.813], [8.266, 6.064, 8.481], [0.058, 0.215, 13.611], [0.682, 6.831, 7.356], [0.907, 7.991, 6.278], [0.849, 10.22, 12.322], [6.806, 8.271, 10.904], [1.533, 2.036, 8.174], [7.795, 0.337, 12.304], [8.243, 2.182, 8.385], [1.475, 4.939, 10.041], [2.145, 10.183, 7.196], [6.48, 2.259, 6.405], [1.844, 9.791, 11.108], [10.131, 0.107, 7.626], [10.202, 5.732, 6.7], [7.118, 9.393, 12.012], [7.892, 6.78, 5.988], [8.597, 5.654, 6.931], [3.987, 2.076, 7.214], [8.492, 9.428, 5.749], [9.635, 5.8, 10.766], [0.111, 4.508, 10.824], [3.788, 6.45, 9.728], [7.13, 3.33, 10.655], [5.31, 1.259, 6.846], [0.48, 10.253, 5.19], [3.558, 1.884, 9.752], [3.064, 2.584, 8.413], [1.269, 10.398, 9.709], [6.002, 6.947, 11.367], [2.675, 5.5, 9.048], [4.567, 6.18, 11.135], [1.302, 2.985, 13.149], [6.909, 0.778, 15.757], [3.863, 2.694, 19.036], [2.038, 9.354, 21.025], [8.546, 3.057, 17.783], [5.942, 2.43, 14.974], [9.364, 8.526, 17.736], [9.037, 9.354, 21.024], [7.517, 9.741, 17.25], [2.126, 6.617, 18.651], [3.789, 9.028, 22.838], [1.656, 8.172, 17.428], [2.404, 5.425, 17.06], [0.344, 0.127, 19.121], [2.034, 1.381, 20.823], [8.893, 6.827, 18.663], [0.254, 5.911, 19.073], [3.792, 5.409, 19.213], [5.538, 4.102, 21.024], [4.88, 7.81, 16.492], [9.038, 4.106, 21.027], [5.474, 6.866, 18.683], [3.774, 7.945, 18.857], [3.787, 1.335, 22.778], [0.286, 6.587, 22.788], [3.789, 10.467, 21.307], [9.213, 0.467, 17.056], [7.288, 6.586, 22.783], [2.039, 4.106, 21.022], [7.056, 8.078, 18.539], [7.356, 0.514, 19.081], [2.077, 0.25, 17.217], [5.414, 1.303, 18.72], [0.29, 3.776, 22.837], [7.158, 4.152, 15.316], [5.537, 7.881, 22.414], [0.287, 10.469, 21.308], [7.302, 4.447, 17.28], [7.286, 3.776, 22.839], [0.462, 2.73, 18.727], [0.287, 9.029, 22.837], [9.035, 1.382, 20.827], [3.708, 0.16, 19.174], [3.956, 4.053, 17.513], [3.098, 9.424, 15.305], [9.776, 3.239, 10.204], [9.3, 1.579, 18.77], [0.348, 9.732, 17.112], [9.037, 7.882, 22.414], [9.039, 6.633, 20.829], [3.789, 6.586, 22.786], [5.537, 2.63, 22.413], [5.535, 1.381, 20.827], [0.287, 1.336, 22.78], [2.125, 1.632, 18.668], [7.286, 9.027, 22.838], [7.265, 5.509, 19.185], [5.535, 6.629, 20.83], [8.836, 5.724, 17.037], [9.038, 2.63, 22.413], [2.037, 7.883, 22.417], [0.329, 1.813, 13.77], [5.434, 10.209, 17.465], [0.288, 5.221, 21.314], [5.539, 9.352, 21.021], [3.788, 5.219, 21.312], [7.288, 1.334, 22.784], [3.58, 9.317, 17.352], [7.288, 5.218, 21.312], [2.036, 6.633, 20.832], [2.038, 2.63, 22.409], [7.289, 10.468, 21.31], [3.787, 3.776, 22.837], [6.646, 10.427, 14.504], [4.148, 1.378, 14.771], [4.99, 2.12, 11.814], [0.319, 4.097, 16.711], [5.443, 9.383, 14.373], [2.032, 3.593, 14.44], [3.145, 2.71, 15.305], [1.838, 8.884, 14.602], [5.499, 5.437, 17.288], [6.485, 5.086, 14.249], [5.808, 2.749, 17.324], [2.368, 7.465, 12.391], [4.151, 10.314, 14.666], [3.316, 5.936, 14.7], [7.352, 8.528, 15.666], [2.524, 2.712, 16.853]]}, "structure_after_r2SCAN": {"cell_angstrom": [10.5, 10.5, 28.0], "elements": "Si O O O O Si Si O O O Si O Si O O Si Si O Si Si O O O O O O O Si O O Si O O O O O O O Si O Si Si O O Si O Si O O O O Si O O O O Si O O O Si O O Si O O Si O O Si Si Si O O O O Hf O O Hf Hf O O O O O Hf O O O O O Hf O O O Hf O O O O O O Hf O O Hf Hf Hf O O O O O Hf O O Hf Hf Hf O O Hf O O Hf O O O O Hf Hf O O Hf O Hf O Hf Hf O Hf Hf O Be O O Sr O O Be Be O Be O Be Be Sr O O", "tags": "1111101001001000110101010100110100111100100110101001001000011110010110111121112112111211121211222122111121221212211111122222212121221122221222221111111111111111", "positions_angstrom": [[5.968, 3.494, 11.638], [0.776, 9.908, 14.912], [2.117, 8.228, 11.111], [4.686, 3.898, 15.374], [6.349, 3.977, 13.15], [1.683, 9.349, 5.884], [9.199, 6.796, 9.585], [3.358, 4.165, 8.48], [4.925, 0.256, 5.642], [8.294, 7.938, 10.265], [9.61, 0.079, 6.069], [5.833, 0.377, 8.109], [3.664, 1.616, 11.308], [0.012, 7.313, 8.761], [5.95, 8.423, 5.313], [5.747, 9.278, 8.379], [8.448, 2.453, 9.984], [2.491, 2.403, 12.09], [7.364, 8.308, 6.157], [6.231, 8.08, 15.148], [2.105, 6.207, 7.728], [7.023, 1.151, 13.292], [8.967, 1.576, 5.891], [0.544, 4.122, 12.377], [4.511, 8.769, 7.433], [5.748, 8.998, 9.93], [7.072, 8.589, 7.74], [4.584, 9.181, 5.839], [9.183, 10.43, 13.283], [3.412, 0.026, 11.454], [1.116, 0.447, 8.19], [5.02, 4.599, 10.984], [8.209, 4.13, 6.581], [3.106, 8.949, 5.161], [2.032, 7.707, 13.807], [3.633, 6.412, 12.306], [8.464, 1.074, 10.891], [6.23, 6.657, 14.355], [8.014, 2.541, 6.813], [8.266, 6.064, 8.481], [0.233, 0.244, 13.588], [0.682, 6.831, 7.356], [0.907, 7.991, 6.278], [1.039, 10.275, 12.308], [6.848, 8.298, 10.894], [1.533, 2.036, 8.174], [7.978, 0.335, 12.25], [8.243, 2.182, 8.385], [1.502, 4.964, 10.058], [2.145, 10.183, 7.196], [6.48, 2.259, 6.405], [1.971, 9.793, 11.071], [10.131, 0.107, 7.626], [10.202, 5.732, 6.7], [7.213, 9.431, 11.982], [7.892, 6.78, 5.988], [8.597, 5.654, 6.931], [3.987, 2.076, 7.214], [8.492, 9.428, 5.749], [9.653, 5.788, 10.779], [0.157, 4.513, 10.84], [3.828, 6.43, 9.7], [7.243, 3.308, 10.656], [5.31, 1.259, 6.846], [0.48, 10.253, 5.19], [3.598, 1.918, 9.752], [3.064, 2.584, 8.413], [1.32, 10.392, 9.701], [6.044, 6.968, 11.343], [2.675, 5.5, 9.048], [4.634, 6.164, 11.088], [1.456, 3.011, 13.16], [7.281, 0.891, 15.704], [4.259, 2.836, 18.979], [2.43, 9.536, 20.95], [8.928, 3.209, 17.695], [6.253, 2.538, 14.923], [9.735, 8.666, 17.67], [9.428, 9.536, 20.948], [7.9, 9.868, 17.174], [2.51, 6.758, 18.584], [4.18, 9.21, 22.762], [2.026, 8.309, 17.386], [2.783, 5.558, 17.008], [0.728, 0.286, 19.058], [2.425, 1.564, 20.748], [9.271, 6.962, 18.582], [0.636, 6.053, 19.01], [4.187, 5.558, 19.142], [5.929, 4.285, 20.948], [5.219, 7.92, 16.444], [9.43, 4.288, 20.952], [5.854, 7.005, 18.598], [4.158, 8.09, 18.801], [4.178, 1.518, 22.702], [0.678, 6.77, 22.713], [4.18, 10.649, 21.232], [9.598, 0.614, 16.99], [7.679, 6.768, 22.708], [2.43, 4.288, 20.947], [7.438, 8.21, 18.48], [7.74, 0.668, 19.004], [2.455, 0.385, 17.148], [5.796, 1.436, 18.638], [0.682, 3.958, 22.761], [7.48, 4.276, 15.211], [5.928, 8.064, 22.338], [0.678, 10.651, 21.233], [7.689, 4.596, 17.164], [7.678, 3.959, 22.763], [0.841, 2.872, 18.653], [0.678, 9.212, 22.761], [9.426, 1.565, 20.751], [4.084, 0.31, 19.105], [4.342, 4.186, 17.453], [3.394, 9.501, 15.222], [9.861, 3.244, 10.184], [9.678, 1.733, 18.687], [0.72, 9.87, 17.062], [9.428, 8.065, 22.339], [9.43, 6.816, 20.754], [4.18, 6.768, 22.71], [5.928, 2.813, 22.338], [5.926, 1.564, 20.752], [0.678, 1.518, 22.704], [2.507, 1.778, 18.596], [7.677, 9.21, 22.762], [7.652, 5.648, 19.1], [5.926, 6.812, 20.754], [9.213, 5.875, 16.947], [9.429, 2.813, 22.337], [2.428, 8.066, 22.342], [0.466, 1.847, 13.773], [5.806, 10.325, 17.413], [0.679, 5.403, 21.239], [5.93, 9.535, 20.946], [4.18, 5.402, 21.237], [7.68, 1.517, 22.709], [3.945, 9.443, 17.292], [7.679, 5.4, 21.236], [2.428, 6.816, 20.757], [2.429, 2.813, 22.334], [7.68, 10.651, 21.235], [4.179, 3.959, 22.762], [6.962, 10.55, 14.473], [4.459, 1.475, 14.772], [5.115, 2.119, 11.795], [0.696, 4.241, 16.633], [5.767, 9.504, 14.361], [2.238, 3.627, 14.425], [3.458, 2.824, 15.258], [2.104, 8.972, 14.558], [5.883, 5.565, 17.209], [6.731, 5.177, 14.166], [6.182, 2.88, 17.235], [2.476, 7.466, 12.373], [4.449, 10.413, 14.61], [3.62, 6.077, 14.672], [7.687, 8.611, 15.631], [2.893, 2.851, 16.819]]}, "run_times": ["melt and quench of 2 cells with the learned potential PET-MAD, 64 runs (160 atoms): 2,404 to 5,234 s each on 4 vCPUs (AMD EPYC, Intel Xeon).", "r²SCAN relaxation, 128 runs (160 atoms): 104 to 851 s each on 16 vCPUs (AMD EPYC, Intel Xeon).", "HSE06 single point, 4 runs (160 atoms): 372 to 573 s each on 16 vCPUs (AMD EPYC, Intel Xeon)."]}